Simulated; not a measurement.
{"formula": "NaInSnS4", "space_group": "I-4", "property": "point defect", "of": {"defect": "Mg on Na's site"}, "method": {"name": "r²SCAN+rVV10 supercell at one k-point, searched from several starting structures in PBEsol, corrected for its size, and set against HSE06's band edges", "program": "VASP 6.6.1, with our DFT code for the band edges and the permittivity, and pydefect 0.10.1 for the correction"}, "notes": ["Charges from +1 to −1 were calculated, in a supercell of 56 atoms whose images lie 12.8 Å apart. There, at one mean-value k-point, away from Γ, VASP relaxed eight defect structures with PBEsol, and then, with r²SCAN+rVV10, the best at each charge that the defect held. A relaxation stops, often at its first step in the second functional, once it is predicted to gain under 4 meV more in the first or 8 meV in the second, and that gain is counted. One that runs out of steps may have up to 50 meV left. The size correction (after Kumagai and Oba) uses a static permittivity of 7.5 to 9.8 by axis.", "Only the nearest neighbours are listed, so longer bonds may be left out.", "The remaining notes are on the crystal's structure and ground state.", "The gap in r²SCAN+rVV10 is typically 20 to 30% too narrow, by our tests."], "caution": "Some of these results are doubtful; see the notes after them.", "structure": {"cell": {"a": 6.399, "c": 8.996}, "sites": [["Na", "2a", 0, 0, 0], ["In", "2c", 0, 0.5, 0.25], ["Sn", "2b", 0, 0, 0.5], ["S", "8g", 0.2242, 0.2227, 0.3563]], "relaxed_in": "r²SCAN+rVV10", "starting_structure": "a calculated one from the Alexandria database"}, "values": {"stable_charges": null, "transition_levels": null, "formation_energy_with_fermi_level_at_valence_band_top_eV": null, "formation_energy_with_fermi_level_in_mid_gap_eV": null}, "ground_state": {"method": "r²SCAN+rVV10", "program": "our DFT code", "energy_above_hull_meV_per_atom": 81, "magnetic_order": "none"}, "notes_on_the_results": {"notes": ["The band edges are HSE06's, by our DFT code, 3.2 eV apart. Aligned by the mean electrostatic potential, HSE06's valence-band top lies 0.39 eV below r²SCAN+rVV10's, and its conduction-band bottom 0.19 eV above r²SCAN+rVV10's, whose gap is 2.60 eV with the supercell's settings. These values leave out spin–orbit coupling, which hardly changes the ground state's gap. Unless it is said below, a deep level stays put while those edges move, so its depth changes by that edge's shift.", "The defect's levels aren't settled, since at a charge of −1 the whole cell rearranged. Started from the same rearrangement, the perfect supercell gains nothing that matters in PBEsol, so the rearrangement is the defect's own, and reaches too far for this cell.", "The study goes on without counting those runs of the defect, so none of the numbers below is settled. That leaves no calculated state at a charge of −1, though one there may be stable. It may lie far lower, so any formation energy below may be far too high, and any charge beyond those that were calculated is a guess. As the Fermi level rises through the gap, the defect's charge goes from +1 to 0. (+1/0) lies 2.38 eV above the valence-band top and 0.80 eV below the conduction-band bottom: its electron traps itself on and around one Sn (one with 4 S neighbours). That comes from the closed shell's own orbital, counted from the band edge, which avoids the self-interaction that spreads such a carrier. This level moves with that edge, so HSE06's shift is no part of its depth. In our tests an electron that spreads this far over its neighbours came out up to 1 eV deeper than in HSE06, where that charge often wasn't stable. A missing state could only deepen the donor level.", "At a charge of +1, it has 5 S at 2.57 to 2.95 Å, where Na had 4 S at 2.82 Å, and lies 0.6 Å off the site. At a charge of 0 the defect has the trapped electron. 36% of its orbital is on one Sn, with 51% in all on four S nearby. The Sn's 4 bonds to S, of 2.40 to 2.44 Å, lengthen by between 0.09 and 0.22 Å. The Sn moves 0.38 Å relative to those neighbours.", "Formation energy, not settled: 0.44 eV with the Fermi level in mid-gap (−1.14 eV at the valence-band top and 1.23 eV at the conduction-band bottom), under the conditions of growth that favour the defect most, with chemical potentials, counted from the elements at 0 K, of −2.88 eV for Mg and −2.26 eV for Na, in equilibrium with solid SnS₂ from the Materials Project, solid Na₃In₃SnS₈ from Alexandria, solid MgS from the Materials Project, solid Sn₂S₃ from the Materials Project and solid MgIn₂S₄ from the Materials Project. Where the energy is below zero, the defect would form until it had moved the Fermi level. These energies put the crystal 79 meV per atom above its competing phases of other formulas, so it is taken as level with them, which narrows the chemical potentials' range or fixes them.", "At a charge of 0 the defect can capture a hole from the valence-band top, which frees 2.38 eV. Its luminescence isn't settled, since its levels aren't, so these numbers are only for information. The atoms then move, by 8.4 amu^½ Å in mass-weighted distance, and give 1.01 eV to phonons, so the emission peaks at 1.37 eV. Of that relaxation, 0.11 eV is the correction for the cell's size, mostly for the ions' polarisation beyond it. The motion and its forces are only those within the cell. By the forces that set off that motion, the phonons' mean energy is 25 meV, and so the Huang–Rhys factor is 40. That makes the band 0.37 eV wide at half its height in the cold, and 0.56 eV at 300 K. The two states' parabolas cross 0.46 eV up, which is the classical barrier to capture without light. Any error in HSE06's gap passes into these energies.", "At a charge of −1 at least one starting structure didn't settle, or rearranged the whole cell, and is left out.", "These further numbers aren't settled. A state at a charge of −1 isn't counted, since the whole cell rearranged. If it is counted, then by r²SCAN+rVV10's own states, at +1, 0 and −1, without the trapped one, (+1/−1) lies 0.68 eV below the conduction-band bottom.", "The remaining notes are on the crystal's structure and ground state.", "The crystal lies 81 meV per atom above another structure of this formula, one from our own calculations in space group P2/m."], "on_the_method": {"known_error": "Twenty donors' levels were 0.15 eV from measured ones on average, but the seven deeper than 0.1 eV were 0.4 off and the worst 1.4; formation energies were 0.5 eV off for Schottky and Frenkel pairs, nearly all in halides, and a like calculation of neutral oxygen vacancies was 0.8 eV off."}}, "run_times": {"this_property": ["Our DFT code, r²SCAN single point, 2 runs (7 atoms): 8 s (4×4×4 k-mesh) and 12 s (192 k-points) on 4 vCPUs (Intel Xeon).", "Our DFT code, r²SCAN single point with band energies, 3 runs (7 atoms): from 6 s (4×4×4 k-mesh, bands at 3 k-points) to 17 s (4×4×4 k-mesh, bands at 75 k-points) on 4 vCPUs (Intel Xeon), summing to 31 s.", "Our DFT code, HSE06 single point with band energies (7 atoms, 4×4×4 k-mesh, bands at 2 k-points): 33 s on 16 vCPUs (Intel Xeon).", "Our DFT code, r²SCAN DFPT Γ-point phonons, permittivity and Born charges with their ground state (7 atoms, 75 k-points, further k-points of its own for the field's response): 21 s on 16 vCPUs (Intel Xeon).", "pydefect, finite-size charge corrections, 16 runs: 2 to 3 s each on 4 vCPUs (AMD EPYC), summing to 42 s.", "Its runs, timed or not, include those on the perfect crystal, and any on an element, but not those behind its hull of competing phases."]}}